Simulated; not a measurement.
{"subject": "Diffusion of Nb in place of Ni, with one Ni vacancy, along the Σ3 (112)[1-10] symmetric tilt boundary of NiAl (CsCl type)", "series": ["Vacancies, alone or with a guest, diffusing along the Σ3 (112)[1-10] symmetric tilt boundary of NiAl (CsCl type), in which the moving element changes", "Diffusion of Nb in place of Ni, with one Ni vacancy, along grain boundaries of NiAl (CsCl type), in which the boundary changes"], "method": "Plane-wave PAW r²SCAN, at a cutoff of 480 eV, with no spin–orbit coupling, zero-point energy, tunnelling or entropy. The periodic cell has 176 sites and one defect, 9.5 Å from its images. Its size is fixed, as are the atoms at its second boundary, 13.0 Å away. The perfect crystal's cell has 128 sites, and meshes that are about as dense. A learned potential proposed the defect's forms and the hops between them, some of several atoms at once, within about 4.5 Å of the boundary. An optimiser of ours then relaxed on r²SCAN's forces the forms that might be lowest, and the forms and saddles of the lowest routes, aiming at 0.03 eV/Å, on 5 k-points and with a Gaussian smearing of 0.25 eV. Those runs had no spin. It passed by those of the host's hops that the potential, corrected by the case's DFT results, put about 0.3 eV or more under their route's top. Hops in which atoms pass from site to site in a ring round the cell, or that take an antisite about half its width from the rest of the defect, were left out. Each relaxed hop was traced from end to end, in steps that move no atom by more than about 1 Å, so a short one may have no points but its ends and its top. No frequencies were calculated. Each energy is a single point on 29 k-points, with a search for lower electronic states, extrapolated from a smearing of 0.15 eV. There the program solves a few k-points and interpolates to the rest, and the search's trials take a coarser mesh. The other methods are such single points on r²SCAN's deciding structures, on 29 k-points, scaled to their own volume of NiAl: PBEsol (360 eV, lengths × 0.9993) and RPBE (360 eV, lengths × 1.0186). Lengths, charges and moments are r²SCAN's. A route is a chain of hops that carries Nb on without end, at least partly along the named direction, and its migration barrier is its highest point over that defect's lowest form. A guest and its vacancy or extra atom travel together, within about half the cell's width, so routes on which they part are left out. Of the host's atoms only Ni was sent from site to site, so forms and routes with antisites weren't sought, though any that turned up count. They could raise or lower the barrier. Each migration barrier counts from the lowest state in its own cell, so where the boundary binds the mover it can have a higher one than the crystal and still carry more.", "known_errors": "In random cases without a gap, a second search, twice as hard and on another potential, changed the easiest direction's value by 0.03 eV on average (2% of the mean value), and by over 0.1 eV in 4 of 32, and the other direction's by 0.02 eV on average (1% of the mean value), and by over 0.1 eV in 3 of 32. In tests, mostly of metals' grain boundaries, a new search in a cell of about twice the area changed the easiest direction's value by 0.15 eV on average (8% of the mean value), and by over 0.1 eV in 7 of 12, and the other direction's by 0.13 eV on average (6% of the mean value), and by over 0.1 eV in 3 of 11. One ordered boundary or interface at 0 K isn't a real one, which is more disordered and has many routes. ", "lab_check": "Too few measurements could be compared to pass or fail our migration barriers in conducting compounds. The mean error of r²SCAN was 1.56 eV for 3 loosely measured activation energies of guests in films of TiN (205% of their size, with all of ours too high). Such measurements disagree widely, and a film may have open gaps between its grains.", "clean_boundary": {"method": "r²SCAN", "crystal": "CsCl type", "sigma": 3, "disorientation_deg": 60.0, "energy_J_m2": 0.427, "excess_volume_A": 0.12, "roomiest_hole_radius_A": 1.81, "roomiest_hole_radius_in_the_bulk_A": 1.6, "repeat_in_coincidence_cells": 1, "found_by": "A search of 1,011 trials on interatomic potentials, ranked by the learned PET-MAD, varied the grains' slide, the boundary's number of atoms and its repeat, at the crystal's composition. r²SCAN relaxed the lowest candidates, and this is the lowest of those that ended soundly, or the simplest that ties with it."}, "doubts": ["Some of these results are doubtful; see the notes after them."], "in_the_perfect_crystal": [{"defect": "Nb in place of Ni, with one Ni vacancy", "searched": {"PET-MAD": {"starts": 20, "forms": 4, "paths": 9}, "r²SCAN": {"forms": 2, "paths": 2}}, "forms": [{"form": "A", "Nb": {"neighbours_A": {"Al": [2.6, 2.6, 2.6, 2.61, 2.61, 2.61, 2.62, 2.62], "Ni": [2.87, 2.87, 2.87, 2.88, 2.9, 2.91]}, "next_atom_beyond_those_A": 4.04, "Voronoi_volume_A3": 13.2, "from_the_nearest_Ni_site_A": 0.03, "Bader_charge_e": -1.07}, "emptiest_Ni_site_before_it_was_emptied": {"neighbours_A": {"Al": [2.48, 2.48, 2.48, 2.48, 2.48, 2.48, 2.48, 2.48], "Ni": [2.86, 2.86, 2.86, 2.86, 2.86, 2.86]}, "next_atom_beyond_those_A": 4.05, "Voronoi_volume_A3": 11.7}, "nearest_atom_to_that_site_now_A": 2.35, "Nb_to_that_A": 4.02, "over_the_lowest_form_eV": {"r²SCAN": 0.0}}, {"form": "B", "Nb": {"neighbours_A": {"Al": [2.59, 2.59, 2.59, 2.59, 2.6, 2.6, 2.61, 2.61], "Ni": [2.83, 2.87, 2.87, 2.87, 2.88]}, "next_atom_beyond_those_A": 4.04, "Voronoi_volume_A3": 13.3, "from_the_nearest_Ni_site_A": 0.07, "Bader_charge_e": -1.52}, "emptiest_Ni_site_before_it_was_emptied": {"neighbours_A": {"Al": [2.48, 2.48, 2.48, 2.48, 2.48, 2.48, 2.48, 2.48], "Ni": [2.86, 2.86, 2.86, 2.86, 2.86, 2.86]}, "next_atom_beyond_those_A": 4.05, "Voronoi_volume_A3": 11.7}, "nearest_atom_to_that_site_now_A": 2.44, "Nb_to_that_A": 2.93, "over_the_lowest_form_eV": {"r²SCAN": 0.5}}], "main_hops": [{"hop": 1, "between_forms": ["B", "B"], "atoms_that_move_A": [["Nb", 2.99]], "Nb_at_the_top": {"neighbours_A": {"Al": [2.47, 2.47, 2.47, 2.47]}, "next_atom_beyond_those_A": 3.17, "Voronoi_volume_A3": 16.9, "moment_muB": 0.26}, "top_over_its_two_ends_eV": {"r²SCAN": [1.01, 1.01]}, "top_over_the_lowest_form_eV": {"r²SCAN": 1.51}}, {"hop": 2, "between_forms": ["A", "B"], "atoms_that_move_A": [["Ni", 2.98]], "Ni_at_the_top": {"neighbours_A": {"Al": [2.2, 2.24, 2.3, 2.34]}, "next_atom_beyond_those_A": 2.89, "Voronoi_volume_A3": 15.5}, "top_over_its_two_ends_eV": {"r²SCAN": [2.75, 2.25]}, "top_over_the_lowest_form_eV": {"r²SCAN": 2.75}}], "lowest_route_in_any_direction": {"hops_in_a_repeat": 5, "repeat_A": 2.86, "highest_hop": 2, "migration_barrier_eV": {"r²SCAN": 2.75, "PBEsol": 2.62, "RPBE": 2.35}}}], "at_the_boundary": [{"defect": "Nb in place of Ni, with one Ni vacancy", "searched": {"PET-MAD": {"starts": 76, "forms": 79, "paths": 474}, "r²SCAN": {"forms": 21, "paths": 14, "further_tops_looked_at": 2}}, "forms": [{"form": "A", "Nb": {"height_A": 0.01, "neighbours_A": {"Al": [2.53, 2.63, 2.64, 2.67, 2.71, 2.71, 2.71, 2.72], "Ni": [2.75, 2.75, 2.76, 2.76, 3.02, 3.03]}, "next_atom_beyond_those_A": 3.9, "Voronoi_volume_A3": 13.5, "from_the_nearest_Ni_site_A": 0.19}, "emptiest_Ni_site_before_it_was_emptied": {"height_A": 2.35, "neighbours_A": {"Al": [2.43, 2.43, 2.47, 2.49, 2.49, 2.5, 2.5, 2.52], "Ni": [2.85, 2.85, 2.89, 2.89, 2.9, 2.9]}, "next_atom_beyond_those_A": 4.01, "Voronoi_volume_A3": 11.8}, "nearest_atom_to_that_site_now_A": 2.34, "Nb_to_that_A": 3.89, "over_the_lowest_form_eV": {"r²SCAN": 0.0}}, {"form": "B", "Nb": {"height_A": 0.04, "neighbours_A": {"Al": [2.53, 2.63, 2.66, 2.67, 2.7, 2.7, 2.71, 2.71], "Ni": [2.74, 2.74, 2.79, 2.79, 3.01, 3.03]}, "next_atom_beyond_those_A": 3.87, "Voronoi_volume_A3": 13.6, "from_the_nearest_Ni_site_A": 0.19}, "emptiest_Ni_site_before_it_was_emptied": {"height_A": 3.58, "neighbours_A": {"Al": [2.43, 2.46, 2.47, 2.47, 2.47, 2.49, 2.49, 2.5], "Ni": [2.82, 2.83, 2.85, 2.85, 2.9, 2.9]}, "next_atom_beyond_those_A": 4.03, "Voronoi_volume_A3": 11.6}, "nearest_atom_to_that_site_now_A": 2.32, "Nb_to_that_A": 4.08, "over_the_lowest_form_eV": {"r²SCAN": 0.06}}, {"form": "C", "Nb": {"height_A": 0.77, "neighbours_A": {"Al": [2.6, 2.61, 2.62, 2.68, 2.72, 2.72, 2.87, 3.06, 3.16], "Ni": [2.73, 2.74, 3.05, 3.05, 3.2]}, "next_atom_beyond_those_A": 3.73, "Voronoi_volume_A3": 15.5, "from_the_nearest_Ni_site_A": 0.49}, "emptiest_Ni_site_before_it_was_emptied": {"height_A": 1.26, "neighbours_A": {"Al": [2.45, 2.45, 2.45, 2.46, 2.51, 2.54, 2.54], "Ni": [2.52, 2.82, 2.85, 2.85, 2.88, 2.88]}, "next_atom_beyond_those_A": 3.54, "Voronoi_volume_A3": 12.0}, "nearest_atom_to_that_site_now_A": 2.03, "Nb_to_that_A": 2.03, "over_the_lowest_form_eV": {"r²SCAN": 0.16}}, {"form": "D", "Nb": {"height_A": 0.05, "neighbours_A": {"Al": [2.52, 2.61, 2.64, 2.68, 2.7, 2.7, 2.71, 2.71], "Ni": [2.72, 2.72, 2.73, 2.74, 3.01]}, "next_atom_beyond_those_A": 3.87, "Voronoi_volume_A3": 13.5, "from_the_nearest_Ni_site_A": 0.25}, "emptiest_Ni_site_before_it_was_emptied": {"height_A": 2.35, "neighbours_A": {"Al": [2.43, 2.43, 2.47, 2.49, 2.49, 2.5, 2.5, 2.52], "Ni": [2.85, 2.85, 2.89, 2.89, 2.9, 2.9]}, "next_atom_beyond_those_A": 4.01, "Voronoi_volume_A3": 11.8}, "nearest_atom_to_that_site_now_A": 2.32, "Nb_to_that_A": 3.07, "over_the_lowest_form_eV": {"r²SCAN": 0.43}}, {"form": "E", "Nb": {"height_A": 1.22, "neighbours_A": {"Ni": [2.42, 2.54, 2.54, 2.57, 2.64], "Al": [2.59, 2.63, 2.81, 2.85, 2.88, 2.93, 3.01]}, "next_atom_beyond_those_A": 3.41, "Voronoi_volume_A3": 14.2, "from_the_nearest_Ni_site_A": 2.35}, "antisites": ["Al on Ni, 4.0 Å from the empty site", "Nb on Al, 2.4 Å from the empty site"], "element_of_the_empty_site": "Ni", "emptiest_Ni_site_before_it_was_emptied": {"height_A": 1.26, "neighbours_A": {"Al": [2.45, 2.45, 2.45, 2.46, 2.51, 2.54, 2.54], "Ni": [2.52, 2.82, 2.85, 2.85, 2.88, 2.88]}, "next_atom_beyond_those_A": 3.54, "Voronoi_volume_A3": 12.0}, "nearest_atom_to_that_site_now_A": 0.11, "Nb_to_that_A": 2.55, "host_atoms_well_off_their_sites": 1, "over_the_lowest_form_eV": {"r²SCAN": 0.72}}, {"form": "F", "Nb": {"height_A": 0.07, "neighbours_A": {"Al": [2.53, 2.61, 2.65, 2.66, 2.67, 2.68, 2.7, 2.71], "Ni": [2.69, 2.72, 2.79, 3.01, 3.01]}, "next_atom_beyond_those_A": 3.81, "Voronoi_volume_A3": 13.8, "from_the_nearest_Ni_site_A": 0.19}, "emptiest_Ni_site_before_it_was_emptied": {"height_A": 1.26, "neighbours_A": {"Al": [2.45, 2.45, 2.45, 2.46, 2.51, 2.54, 2.54], "Ni": [2.52, 2.82, 2.85, 2.85, 2.88, 2.88]}, "next_atom_beyond_those_A": 3.54, "Voronoi_volume_A3": 12.0}, "nearest_atom_to_that_site_now_A": 2.37, "Nb_to_that_A": 2.85, "over_the_lowest_form_eV": {"r²SCAN": 0.73}}, {"form": "G", "Nb": {"height_A": 1.19, "neighbours_A": {"Ni": [2.52, 2.52, 2.55, 2.58, 2.58], "Al": [2.59, 2.75, 2.86, 2.89, 2.89, 2.93, 2.94]}, "next_atom_beyond_those_A": 3.32, "Voronoi_volume_A3": 14.4, "from_the_nearest_Ni_site_A": 2.43}, "antisites": ["Al on Ni, 5.0 Å from the empty site", "Nb on Al, 2.5 Å from the empty site"], "element_of_the_empty_site": "Ni", "emptiest_Ni_site_before_it_was_emptied": {"height_A": 1.26, "neighbours_A": {"Al": [2.45, 2.45, 2.45, 2.46, 2.51, 2.54, 2.54], "Ni": [2.52, 2.82, 2.85, 2.85, 2.88, 2.88]}, "next_atom_beyond_those_A": 3.54, "Voronoi_volume_A3": 12.0}, "nearest_atom_to_that_site_now_A": 0.34, "Nb_to_that_A": 2.43, "host_atoms_well_off_their_sites": 1, "over_the_lowest_form_eV": {"r²SCAN": 0.79}}, {"form": "H", "Nb": {"height_A": 1.01, "neighbours_A": {"Ni": [2.43, 2.83, 2.89, 2.97, 3.06], "Al": [2.6, 2.63, 2.64, 2.65, 2.65, 2.67, 2.74]}, "next_atom_beyond_those_A": 3.18, "Voronoi_volume_A3": 14.3, "from_the_nearest_Ni_site_A": 0.27}, "emptiest_Ni_site_before_it_was_emptied": {"height_A": 0.0, "neighbours_A": {"Al": [2.48, 2.48, 2.52, 2.52, 2.55, 2.55, 2.55, 2.55], "Ni": [2.88, 2.88, 2.88, 2.88, 2.89, 2.89]}, "next_atom_beyond_those_A": 4.04, "Voronoi_volume_A3": 12.3}, "nearest_atom_to_that_site_now_A": 2.46, "Nb_to_that_A": 2.7, "over_the_lowest_form_eV": {"r²SCAN": 1.0}}, {"form": "I", "Nb": {"height_A": 2.36, "neighbours_A": {"Al": [2.58, 2.58, 2.58, 2.59, 2.61, 2.61, 2.63, 2.63], "Ni": [2.84, 2.84, 2.88, 2.92, 2.92]}, "next_atom_beyond_those_A": 4.06, "Voronoi_volume_A3": 13.5, "from_the_nearest_Ni_site_A": 0.03}, "emptiest_Ni_site_before_it_was_emptied": {"height_A": 0.0, "neighbours_A": {"Al": [2.48, 2.48, 2.52, 2.52, 2.55, 2.55, 2.55, 2.55], "Ni": [2.88, 2.88, 2.88, 2.88, 2.89, 2.89]}, "next_atom_beyond_those_A": 4.04, "Voronoi_volume_A3": 12.3}, "nearest_atom_to_that_site_now_A": 2.39, "Nb_to_that_A": 2.91, "over_the_lowest_form_eV": {"r²SCAN": 1.55}}], "main_hops": [{"hop": 1, "between_forms": ["F", "H"], "atoms_that_move_A": [["Nb", 2.67]], "Nb_at_the_top": {"height_A": 0.66, "neighbours_A": {"Al": [2.48, 2.5, 2.51, 2.69], "Ni": [2.5]}, "next_atom_beyond_those_A": 3.1, "Voronoi_volume_A3": 16.8}, "top_over_its_two_ends_eV": {"r²SCAN": [1.23, 0.96]}, "top_over_the_lowest_form_eV": {"r²SCAN": 1.96}}, {"hop": 2, "between_forms": ["I", "D"], "atoms_that_move_A": [["Nb", 3.1]], "Nb_at_the_top": {"height_A": 1.29, "neighbours_A": {"Al": [2.5, 2.5, 2.52, 2.59]}, "next_atom_beyond_those_A": 2.98, "Voronoi_volume_A3": 17.1}, "top": "A saddle that converged only to 0.06 eV/Å.", "top_over_its_two_ends_eV": {"r²SCAN": [0.76, 1.87]}, "top_over_the_lowest_form_eV": {"r²SCAN": 2.31}}, {"hop": 3, "between_forms": ["H", "C"], "atoms_that_move_A": [["Ni", 3.07]], "Ni_at_the_top": {"height_A": 0.7, "neighbours_A": {"Al": [2.21, 2.29, 2.47, 2.52], "Nb": [2.36]}, "next_atom_beyond_those_A": 2.99, "Voronoi_volume_A3": 15.1}, "top_over_its_two_ends_eV": {"r²SCAN": [1.91, 2.75]}, "top_over_the_lowest_form_eV": {"r²SCAN": 2.91}}, {"hop": 4, "between_forms": ["one that isn't listed", "one that isn't listed"], "atoms_that_move_A": [["Ni", 2.96]], "Ni_at_the_top": {"height_A": 0.98, "neighbours_A": {"Al": [2.22, 2.28, 2.28, 2.43]}, "next_atom_beyond_those_A": 2.78, "Voronoi_volume_A3": 15.4}, "top_over_the_lowest_form_eV": {"r²SCAN": 3.01}}, {"hop": 5, "between_forms": ["one that isn't listed", "one that isn't listed"], "atoms_that_move_A": [["Ni", 2.99]], "Ni_at_the_top": {"height_A": 1.51, "neighbours_A": {"Al": [2.19, 2.24, 2.28, 2.41]}, "next_atom_beyond_those_A": 2.87, "Voronoi_volume_A3": 15.3}, "top_over_the_lowest_form_eV": {"r²SCAN": 3.03}}, {"hop": 6, "between_forms": ["G", "E"], "atoms_that_move_A": [["Ni", 2.94]], "Ni_at_the_top": {"height_A": 1.74, "neighbours_A": {"Al": [2.15, 2.23, 2.36, 2.57], "Nb": [2.37], "Ni": [2.74]}, "next_atom_beyond_those_A": 2.81, "Voronoi_volume_A3": 13.8}, "top_over_its_two_ends_eV": {"r²SCAN": [2.34, 2.41]}, "top_over_the_lowest_form_eV": {"r²SCAN": 3.12}}], "lowest_route_along_[1-10]": {"hops_in_a_repeat": 6, "repeat_A": {"[1-10]": 4.05, "[11-1]": 0.0}, "highest_hop": 3, "migration_barrier_eV": {"r²SCAN": 2.91, "PBEsol": 2.76, "RPBE": 2.52}}, "lowest_route_along_[11-1]": {"hops_in_a_repeat": 14, "repeat_A": {"[1-10]": 0.0, "[11-1]": 4.96}, "highest_hop": 6, "migration_barrier_eV": {"r²SCAN": 3.12, "PBEsol": 3.01, "RPBE": 2.79}}}], "result": {"in the perfect crystal": {"migration_barrier_eV": {"r²SCAN": 2.75, "PBEsol": 2.62, "RPBE": 2.35}}, "along [1-10]": {"migration_barrier_eV": {"r²SCAN": 2.91, "PBEsol": 2.76, "RPBE": 2.52}}, "along [11-1]": {"migration_barrier_eV": {"r²SCAN": 3.12, "PBEsol": 3.01, "RPBE": 2.79}}, "segregation_energy_eV_negative_if_bound": {"r²SCAN": -0.87, "PBEsol": -0.82, "RPBE": -0.75}, "easiest_top_over_the_lowest_state_in_the_perfect_crystal_eV": {"r²SCAN": 2.04, "PBEsol": 1.94, "RPBE": 1.77}, "easiest_direction_less_the_perfect_crystal_eV": {"r²SCAN": 0.16, "PBEsol": 0.14, "RPBE": 0.16}, "agreement": "The methods agree on the sign. In r²SCAN, PBEsol and RPBE the migration barrier is higher along the boundary. They span 0.02 eV, or 12% of the largest.", "with_the_segregation_energy_counted": {"about": "That difference plus the segregation energy is the change in the activation energy of the flux that this defect carries, while it's dilute and in equilibrium with the perfect crystal. A strongly bound one soon fills its sites, and then gains less. Another defect may carry more.", "easiest_direction_less_the_perfect_crystal_eV": {"r²SCAN": -0.71, "PBEsol": -0.67, "RPBE": -0.58}, "agreement": "The methods agree on the sign. In r²SCAN, PBEsol and RPBE that flux has a lower activation energy along the boundary. They span 0.13 eV, or 18% of the largest."}, "log10_rates": {"about": "The common logarithm of (kT/h) exp(−E/kT), per second, with that migration barrier as E. The prefactor is assumed, and entropies and correlation are left out, so it may be off by a few powers of ten. It's for a defect that is already there.", "at_100_C": {"easiest direction": {"r²SCAN": -26.4, "PBEsol": -24.4, "RPBE": -21.1, "spread": 5.3}, "perfect crystal": {"r²SCAN": -24.3, "PBEsol": -22.5, "RPBE": -18.8, "spread": 5.5}}, "at_400_C": {"easiest direction": {"r²SCAN": -8.6, "PBEsol": -7.5, "RPBE": -5.7, "spread": 2.9}, "perfect crystal": {"r²SCAN": -7.4, "PBEsol": -6.5, "RPBE": -4.4, "spread": 3.0}}}}, "structures": {"of": "Nb in place of Ni, with one Ni vacancy, at the boundary, relaxed in r²SCAN", "cell_A": [[8.0999, 4.9602, 0.0], [-8.0999, 4.9602, 0.0], [0.0, 0.0, 25.9508]], "boundary_at_z_A": 12.98, "symbols": "Al Al Al Al Al Al Al Al Al Al Al Al Ni Ni Ni Ni Ni Ni Ni Ni Ni Ni Ni Ni Al Al Al Al Al Al Al Al Al Al Al Al Al Al Al Al Al Al Al Al Al Al Al Al Al Al Al Al Al Al Al Al Al Al Al Al Al Al Al Al Al Al Al Al Al Al Al Al Al Al Al Al Al Al Al Al Al Al Al Al Al Al Al Al Al Al Al Al Al Al Al Al Al Al Al Al Ni Ni Ni Ni Ni Ni Ni Ni Ni Ni Ni Ni Ni Ni Ni Ni Ni Ni Ni Ni Ni Ni Ni Ni Ni Ni Ni Ni Ni Ni Ni Ni Ni Ni Ni Ni Ni Ni Ni Ni Ni Ni Ni Ni Ni Ni Ni Ni Ni Ni Ni Ni Ni Ni Ni Ni Ni Ni Ni Ni Ni Ni Ni Ni Ni Ni Ni Ni Ni Ni Ni Ni Ni Ni Nb", "lowest_form_A": [[-1.01, 5.8, 0.0], [-3.04, 7.44, 1.31], [-3.04, 7.44, 24.64], [3.04, 0.83, 0.0], [1.01, 2.48, 1.31], [1.01, 2.48, 24.64], [3.04, 5.8, 0.0], [1.01, 7.44, 1.31], [1.01, 7.44, 24.64], [7.09, 5.8, 0.0], [5.06, 7.44, 1.31], [5.06, 7.44, 24.64], [-1.01, 8.28, 0.0], [-3.04, 9.89, 1.26], [-3.04, 9.89, 24.69], [3.04, 3.32, 0.0], [1.01, 4.93, 1.26], [1.01, 4.93, 24.69], [3.04, 8.28, 0.0], [1.01, 9.89, 1.26], [1.01, 9.89, 24.69], [7.09, 8.28, 0.0], [5.06, 9.89, 1.26], [5.06, 9.89, 24.69], [-1.01, 9.1, 2.38], [-3.04, 5.79, 3.55], [-1.01, 7.45, 4.72], [-3.04, 9.11, 5.91], [-1.0, 5.79, 7.04], [-3.04, 7.46, 8.22], [-1.0, 9.1, 9.4], [-3.04, 5.7, 10.44], [-0.95, 7.53, 11.64], [-3.04, 9.08, 12.97], [-0.96, 7.5, 14.31], [-3.04, 5.79, 15.53], [-1.0, 9.12, 16.55], [-3.04, 7.46, 17.74], [-1.01, 5.8, 18.91], [-3.04, 9.12, 20.04], [-1.01, 7.46, 21.23], [-3.04, 5.79, 22.4], [-1.01, 9.1, 23.57], [3.04, 4.14, 2.38], [1.01, 0.83, 3.56], [3.04, 2.49, 4.72], [1.01, 4.15, 5.9], [3.02, 0.83, 7.04], [1.01, 2.5, 8.24], [3.03, 4.14, 9.4], [1.01, 0.86, 10.57], [2.98, 2.57, 11.64], [0.99, 4.17, 12.97], [2.98, 2.54, 14.31], [1.01, 0.85, 15.37], [3.02, 4.16, 16.55], [1.0, 2.51, 17.71], [3.03, 0.84, 18.91], [1.01, 4.16, 20.05], [3.03, 2.5, 21.23], [1.01, 0.83, 22.39], [3.04, 4.14, 23.57], [3.04, 9.1, 2.38], [1.01, 5.79, 3.56], [3.04, 7.45, 4.72], [1.02, 9.11, 5.9], [3.04, 5.79, 7.05], [1.01, 7.46, 8.23], [3.06, 9.09, 9.38], [1.01, 5.82, 10.57], [3.09, 7.47, 11.61], [1.03, 9.13, 12.97], [3.04, 7.44, 14.26], [1.01, 5.81, 15.37], [3.04, 9.11, 16.57], [1.03, 7.47, 17.71], [3.04, 5.8, 18.89], [1.01, 9.12, 20.05], [3.04, 7.45, 21.24], [1.01, 5.8, 22.39], [3.04, 9.1, 23.58], [7.09, 9.1, 2.38], [5.06, 5.79, 3.56], [7.08, 7.45, 4.72], [5.06, 9.09, 5.87], [7.08, 5.79, 7.05], [5.06, 7.46, 8.27], [7.06, 9.09, 9.39], [5.06, 5.81, 10.56], [7.03, 7.47, 11.62], [5.06, 8.85, 12.89], [7.08, 7.44, 14.26], [5.06, 5.79, 15.37], [7.08, 9.11, 16.57], [5.06, 7.44, 17.72], [7.08, 5.8, 18.89], [5.06, 9.11, 20.08], [7.08, 7.45, 21.24], [5.06, 5.79, 22.4], [7.09, 9.1, 23.58], [-1.01, 6.61, 2.35], [-3.04, 8.28, 3.59], [-1.01, 4.97, 4.71], [-3.04, 6.62, 5.88], [-1.01, 8.27, 7.07], [-3.04, 9.92, 8.25], [-1.01, 6.6, 9.37], [-3.04, 8.26, 10.59], [-1.02, 5.02, 11.71], [-1.04, 5.0, 14.26], [-3.04, 8.28, 15.36], [-0.98, 6.63, 16.6], [-3.04, 9.92, 17.7], [-1.0, 8.28, 18.88], [-3.04, 6.64, 20.08], [-1.01, 4.98, 21.24], [-3.04, 8.29, 22.37], [-1.01, 6.61, 23.6], [3.04, 1.65, 2.35], [1.01, 3.33, 3.58], [3.04, 0.01, 4.71], [1.0, 1.68, 5.87], [3.04, 3.31, 7.07], [1.01, 4.98, 8.24], [3.04, 1.64, 9.37], [0.96, 3.36, 10.62], [3.05, 0.06, 11.71], [1.0, 1.67, 12.96], [3.07, 0.04, 14.26], [0.97, 3.36, 15.32], [3.01, 1.67, 16.6], [1.0, 4.99, 17.72], [3.03, 3.32, 18.88], [1.0, 1.69, 20.07], [3.04, 0.02, 21.24], [1.01, 3.33, 22.37], [3.04, 1.65, 23.6], [3.04, 6.6, 2.35], [1.01, 8.29, 3.58], [3.04, 4.97, 4.72], [1.02, 6.64, 5.87], [3.05, 8.26, 7.08], [1.01, 9.94, 8.24], [3.02, 6.59, 9.36], [1.07, 8.32, 10.62], [3.03, 5.06, 11.7], [1.02, 6.63, 12.96], [3.03, 5.03, 14.24], [1.05, 8.32, 15.32], [3.04, 6.62, 16.56], [1.02, 9.95, 17.72], [3.05, 8.27, 18.88], [1.02, 6.65, 20.07], [3.04, 4.98, 21.22], [1.01, 8.29, 22.37], [3.04, 6.61, 23.6], [7.08, 6.61, 2.35], [5.06, 8.28, 3.56], [7.09, 4.97, 4.72], [5.06, 6.63, 5.87], [7.08, 8.26, 7.09], [5.06, 9.93, 8.14], [7.1, 6.59, 9.36], [7.09, 5.06, 11.7], [5.06, 6.52, 12.96], [7.1, 5.03, 14.24], [5.06, 8.28, 15.35], [7.08, 6.62, 16.56], [5.06, 9.91, 17.79], [7.08, 8.27, 18.88], [5.06, 6.64, 20.08], [7.09, 4.98, 21.22], [5.06, 8.29, 22.39], [7.09, 6.61, 23.6], [-3.04, 6.41, 12.97]], "top_of_the_easiest_route_A": [[-1.01, 5.8, 0.0], [-3.04, 7.44, 1.31], [-3.04, 7.44, 24.64], [3.04, 0.83, 0.0], [1.01, 2.48, 1.31], [1.01, 2.48, 24.64], [3.04, 5.8, 0.0], [1.01, 7.44, 1.31], [1.01, 7.44, 24.64], [7.09, 5.8, 0.0], [5.06, 7.44, 1.31], [5.06, 7.44, 24.64], [-1.01, 8.28, 0.0], [-3.04, 9.89, 1.26], [-3.04, 9.89, 24.69], [3.04, 3.32, 0.0], [1.01, 4.93, 1.26], [1.01, 4.93, 24.69], [3.04, 8.28, 0.0], [1.01, 9.89, 1.26], [1.01, 9.89, 24.69], [7.09, 8.28, 0.0], [5.06, 9.89, 1.26], [5.06, 9.89, 24.69], [-1.01, 9.09, 2.38], [-3.04, 5.77, 3.56], [-1.01, 7.42, 4.72], [-3.03, 9.07, 5.9], [-1.01, 5.74, 7.05], [-3.02, 7.4, 8.23], [-1.0, 9.02, 9.38], [-3.04, 5.77, 10.6], [-1.04, 7.39, 11.68], [-3.03, 9.09, 12.99], [-0.84, 7.95, 14.28], [-3.14, 5.82, 15.55], [-1.01, 9.27, 16.56], [-3.04, 7.51, 17.74], [-1.01, 5.87, 18.88], [-3.04, 9.14, 20.05], [-1.01, 7.49, 21.23], [-3.04, 5.81, 22.4], [-1.02, 9.11, 23.57], [3.04, 4.13, 2.38], [1.02, 0.81, 3.55], [3.04, 2.47, 4.72], [1.02, 4.11, 5.9], [3.04, 0.79, 7.06], [1.03, 2.43, 8.24], [3.04, 4.1, 9.39], [1.01, 0.77, 10.56], [3.08, 2.45, 11.66], [1.29, 4.1, 13.07], [3.09, 2.5, 14.35], [0.97, 0.92, 15.39], [3.06, 4.18, 16.58], [0.98, 2.56, 17.75], [3.02, 0.86, 18.94], [1.0, 4.2, 20.04], [3.03, 2.51, 21.24], [1.0, 0.85, 22.4], [3.03, 4.14, 23.57], [3.04, 9.09, 2.38], [1.02, 5.77, 3.56], [3.05, 7.43, 4.72], [1.02, 9.07, 5.9], [3.05, 5.75, 7.06], [1.03, 7.39, 8.24], [3.06, 9.05, 9.39], [1.09, 5.76, 10.55], [3.04, 7.41, 11.68], [1.1, 9.14, 12.97], [3.01, 7.46, 14.31], [0.92, 5.84, 15.28], [3.03, 9.13, 16.64], [1.0, 7.5, 17.73], [3.02, 5.82, 18.91], [1.0, 9.15, 20.06], [3.03, 7.47, 21.26], [1.01, 5.81, 22.39], [3.03, 9.1, 23.58], [7.09, 9.09, 2.38], [5.06, 5.78, 3.56], [7.09, 7.42, 4.71], [5.07, 9.07, 5.9], [7.1, 5.73, 7.05], [5.08, 7.4, 8.24], [7.09, 9.0, 9.34], [5.09, 5.75, 10.58], [7.11, 7.11, 11.73], [4.79, 9.13, 13.06], [7.09, 7.83, 14.22], [5.08, 5.86, 15.37], [7.06, 9.24, 16.56], [5.05, 7.49, 17.75], [7.08, 5.87, 18.88], [5.06, 9.14, 20.08], [7.08, 7.49, 21.24], [5.06, 5.8, 22.4], [7.09, 9.11, 23.57], [-1.01, 6.6, 2.35], [-3.03, 8.27, 3.58], [-1.01, 4.94, 4.72], [-3.03, 6.6, 5.87], [-1.0, 8.2, 7.08], [-3.03, 9.87, 8.24], [-1.0, 6.51, 9.41], [-3.04, 8.28, 10.55], [-1.86, 6.09, 13.67], [-2.98, 8.3, 15.34], [-1.03, 6.78, 16.48], [-3.04, 9.98, 17.72], [-1.01, 8.35, 18.86], [-3.04, 6.67, 20.09], [-1.01, 5.02, 21.22], [-3.04, 8.3, 22.37], [-1.01, 6.62, 23.59], [3.04, 1.64, 2.35], [1.02, 3.31, 3.58], [3.04, -0.01, 4.73], [1.02, 1.64, 5.87], [3.04, 3.26, 7.08], [1.02, 4.91, 8.21], [3.05, 1.61, 9.42], [1.02, 3.24, 10.63], [2.99, 0.01, 11.65], [1.15, 1.66, 12.99], [2.96, 0.06, 14.36], [1.06, 3.38, 15.44], [2.97, 1.69, 16.64], [1.0, 5.05, 17.66], [3.02, 3.33, 18.9], [1.0, 1.72, 20.09], [3.03, 0.04, 21.25], [1.01, 3.35, 22.37], [3.04, 1.65, 23.6], [3.04, 6.6, 2.35], [1.02, 8.27, 3.58], [3.04, 4.95, 4.73], [1.02, 6.6, 5.88], [3.05, 8.23, 7.08], [1.03, 9.86, 8.22], [3.08, 6.58, 9.41], [1.02, 8.24, 10.61], [3.11, 4.96, 11.7], [1.04, 6.64, 12.95], [3.09, 5.01, 14.31], [1.09, 8.34, 15.44], [3.02, 6.63, 16.59], [1.01, 9.99, 17.75], [3.03, 8.28, 18.93], [1.01, 6.68, 20.07], [3.03, 4.99, 21.23], [1.0, 8.31, 22.38], [3.04, 6.61, 23.61], [7.09, 6.6, 2.34], [5.07, 8.27, 3.57], [7.09, 4.95, 4.72], [5.08, 6.6, 5.88], [7.1, 8.2, 7.05], [5.07, 9.88, 8.22], [7.1, 6.52, 9.37], [5.1, 8.24, 10.66], [7.09, 4.78, 11.71], [5.02, 6.65, 12.99], [7.09, 5.37, 14.11], [5.01, 8.32, 15.43], [7.06, 6.79, 16.47], [5.04, 9.96, 17.8], [7.07, 8.34, 18.88], [5.05, 6.66, 20.09], [7.08, 5.01, 21.22], [5.06, 8.3, 22.39], [7.08, 6.62, 23.6], [-0.95, 4.76, 11.96]]}, "notes_on_the_results": {"doubts": ["For Nb in place of Ni, with one Ni vacancy, at the boundary: in this narrow cell it can travel through its periodic image, by a closed row of displaced atoms or by leaving a part of itself behind, which is no lone defect's route. Such forms, and the hops whose proposed paths do so, were set aside. ", "For Nb in place of Ni, with one Ni vacancy, at the boundary: its route along [11-1] passes a form with an atom on another element's site, and such routes weren't sought systematically."]}, "run_times": ["search for forms and paths on the learned potential PET-MAD, 2 runs (175 atoms): 857 to 3,343 s each on 16 vCPUs (AMD EPYC).", "r²SCAN relaxations of forms, paths and saddles in the DFT code, 14 runs (175 atoms): 17 to 188 s each on one H100.", "force constants on the learned potential PET-MAD, from which DFT's optimiser starts, 12 runs (175 atoms): 47 to 267 s each on 8 vCPUs (AMD EPYC, Intel Xeon).", "search for forms and paths on the learned potential PET-MAD, 12 runs (127 to 175 atoms): 2 to 395 s each on 8 vCPUs (AMD EPYC, Intel Xeon).", "r²SCAN single point, with a search for lower electronic states, in the DFT code, 19 runs (127 to 175 atoms): 44 to 72 s each on one H100.", "PBEsol stresses of the perfect crystal, for its lattice, in the DFT code (2 atoms): 5 s on 16 vCPUs (AMD EPYC).", "PBEsol single point, with a search for lower electronic states, in the DFT code, 6 runs (127 to 175 atoms): 19 to 26 s each on one H100.", "RPBE stresses of the perfect crystal, for its lattice, in the DFT code (2 atoms): 7 s on 16 vCPUs (AMD EPYC).", "RPBE single point, with a search for lower electronic states, in the DFT code, 7 runs (127 to 175 atoms): 18 to 24 s each on one H100.", "r²SCAN single point, with a search for lower electronic states, in the DFT code, 2 runs (128 to 176 atoms): 32 to 45 s each on one H200.", "PBEsol single point, with a search for lower electronic states, in the DFT code, 2 runs (128 to 176 atoms): 20 to 24 s each on one H200.", "RPBE single point, with a search for lower electronic states, in the DFT code (176 atoms): 21 s on one H200.", "r²SCAN relaxations of forms, paths and saddles in the DFT code, 4 runs (127 atoms): 305 to 1,101 s each on 8 vCPUs (AMD EPYC 9755)."]}